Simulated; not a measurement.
{"formula": "C10H12O14Y2", "space_group": "P-1", "property": "lattice thermal conductivity", "of": {"temperature_K": 600}, "method": {"name": "the phonons' Boltzmann equation with three-phonon, four-phonon and isotope scattering, and wave-like tunnelling between branches, on forces from r²SCAN+rVV10", "program": "The DFT code, phono3py 4.13 and FourPhonon 1.3, with our own scripts for the force constants", "known_error": "In our tests near 300 K, some in PBEsol, crystals that were too anharmonic for this method or had imaginary modes came out at 0.3 to 4 times the measured value."}, "notes": ["An element's sites are numbered in the order in which the structure lists them.", "Wavevectors q are in the reciprocal axes of the conventional cell.", "The remaining notes are on the crystal's structure and ground state.", "The gap in r²SCAN+rVV10 is typically 20 to 30% too narrow, by our tests."], "caution": "Some of these results are doubtful; see the notes after them.", "structure": {"cell": {"a": 6.579, "b": 7.424, "c": 7.952, "alpha": 100.81, "beta": 102.55, "gamma": 100.72}, "sites": [["Y", "2i", 0.0375, 0.1162, 0.2988], ["H", "2i", 0.2061, 0.4861, 0.0632], ["H", "2i", 0.3686, 0.147, 0.0945], ["H", "2i", 0.3563, 0.6356, 0.9636], ["H", "2i", 0.4235, 0.6942, 0.3668], ["H", "2i", 0.4455, 0.4473, 0.7462], ["H", "2i", 0.5154, 0.2186, 0.291], ["C", "2i", 0.1215, 0.5371, 0.5162], ["C", "2i", 0.1485, 0.759, 0.0946], ["C", "2i", 0.2999, 0.6301, 0.0822], ["C", "2i", 0.3394, 0.1603, 0.7321], ["C", "2i", 0.4823, 0.6734, 0.2484], ["O", "2i", 0.0516, 0.7956, 0.9539], ["O", "2i", 0.12, 0.8227, 0.2433], ["O", "2i", 0.2014, 0.7018, 0.6127], ["O", "2i", 0.2029, 0.0919, 0.5814], ["O", "2i", 0.2191, 0.4288, 0.446], ["O", "2i", 0.3143, 0.0873, 0.859], ["O", "2i", 0.3664, 0.1773, 0.2192]], "relaxed_in": "r²SCAN+rVV10", "starting_structure": "a measured one from the Crystallography Open Database"}, "values": {"conductivity_W_per_m_K": null}, "ground_state": {"method": "r²SCAN+rVV10", "program": "dft", "energy_above_hull_meV_per_atom": 83, "magnetic_order": "none"}, "notes_on_the_results": {"notes": ["The conductivity isn't settled, since the calculation gives its phonons a mean width of 61.9% of their frequencies, counting none as over 100%, which is too wide for the method, whose limit is 8%. That width may be the method's error, since the crystal has stiff bonds, with phonons up to 3498 cm⁻¹, and where such bonds swing, as in a molecular ion, this method can overstate four-phonon scattering. Without four-phonon scattering, whose calculated rates are unsure once they are so high, the mean width would be 7.6%. The fitted force constants give no imaginary phonon.", "The solution itself came to 2.51 W/(m K), as a mean over directions. That and the figures below may be far off, and count as no values. In our tests, crystals that were too anharmonic mostly came out at 0.4 to 0.9 times their measured conductivities, but CuI at 4 times. The force constants were fitted to the forces in 142 randomly displaced supercells, with Born charges found by perturbation theory with r²SCAN.", "By direction, the solution came to 2.31 W/(m K) along a, 2.08 along b and 3.39 along c, and its principal values are 1.72, 2.15 and 3.65. The lowest lies 31° from the normal to b and c.", "The heat capacity is 2.98 MJ/(m³ K). In displacements as large as classical thermal motion's, the cubic forces are 20% of the harmonic ones. The strongest bonds set that figure, which says little of a loosely held atom. Over all the modes, most of which carry little heat, the phonons' widths are on average 61.9% of their frequencies, and would be 7.6% without four-phonon scattering. Four-phonon collisions make 69% of the scattering of those that carry the heat.", "Half of the heat is carried by phonons below 42 cm⁻¹, and nine tenths below 349, in a spectrum that reaches 3498 and whose widest gap runs from 1705 to 3037. Half is carried by free paths of over 0.32 nm, in modes that hold 0.35% of the heat capacity. Half is carried by phonons that are faster than 2.1 km/s, and half by those that live longer than 0.17 ps. These medians follow whichever modes still carry the heat, so more scattering can raise them. Those figures are of the mean over directions. In the worst one, half of the heat is carried by modes that hold 0.13% of the heat capacity, and the carriers' velocities have a median component that way of 1.9 km/s, and their lifetimes a median of 0.20 ps. In the best, those are 0.54%, 1.2 km/s and 0.10 ps.", "By frequency, in steps of 200 cm⁻¹ from zero, the shares of the heat are 82, 8, 1, 1, 0, 0, 0 and 3%, with 4% above 1600. By branch, counted from the lowest at each wavevector, the first 6 carry 42, 8, 11, 1, 1 and 3%, and the other 108 together 35%.", "These are the 8 modes with the largest shares of the heat on this mesh of 125 wavevectors, each with its number of equivalent wavevectors, its frequency, speed and lifetime, and their joint share: branch 1 at q = (0, 1/5, 0), ×2, 14 cm⁻¹, 2.1 km/s, 3.2 ps, 13.6%; branch 1 at q = (0, 1/5, −1/5), ×2, 20 cm⁻¹, 2.3 km/s, 2.6 ps, 12.8%; branch 1 at q = (1/5, 0, 0), ×2, 21 cm⁻¹, 2.3 km/s, 0.63 ps, 3.6%; branch 1 at q = (1/5, 0, −1/5), ×2, 29 cm⁻¹, 2.0 km/s, 0.77 ps, 3.3%; branch 3 at q = (0, 1/5, −1/5), ×2, 47 cm⁻¹, 3.7 km/s, 0.25 ps, 3.2%; branch 3 at q = (0, 1/5, 0), ×2, 38 cm⁻¹, 3.5 km/s, 0.19 ps, 2.2%; branch 1 at q = (1/5, 1/5, −1/5), ×2, 25 cm⁻¹, 2.2 km/s, 0.45 ps, 1.9%; branch 2 at q = (1/5, 0, 0), ×2, 31 cm⁻¹, 2.8 km/s, 0.20 ps, 1.6%. The modes nearest Γ also stand for the longer waves that the mesh misses, so their shares, and those of the lowest frequencies, depend on the mesh. The four-phonon rates are sampled at random, so the lifetime and share of a mode that is scattered mostly that way can be far off.", "It would be 9% higher without four-phonon scattering, the same with one isotope of each element, and the same by relaxation times, which treat every collision as resisting the flow. Tunnelling between modes gives 99% of it, or 2.5 W/(m K), which is left out of the shares of the heat above. In grains of 100 nm, whose walls scatter every phonon, it is 2.51 W/(m K), or 100% as much. That includes 2.5 W/(m K) of tunnelling, which was calculated again with the walls' scattering added to the modes' widths. Of the heat in those grains, tunnelling aside, half is carried below 43 cm⁻¹ and nine tenths below 354, and the lowest three branches carry 60%. With tunnelling, the conductivity within such a grain is 2.31 W/(m K) along a, 2.08 along b and 3.39 along c. Tunnelling isn't calculated again for the mean values without four-phonon scattering and with one isotope of each element, but is held at 2.5 W/(m K).", "By the fitted force constants, the lowest optical mode at Γ is 65 cm⁻¹, with 47% of its kinetic energy on O (18% on O2), 25% on Y and 23% on C; and the lowest mode of the waves that double the cell, at q = (1/2, 0, 0), is 25 cm⁻¹, with 60% of its kinetic energy on O (31% on O1), 20% on C and 16% on Y. Under 40 cm⁻¹ the fit can be off by tens of cm⁻¹, and can hide a weak instability. A mode can be low because its atoms are heavy, so these shares needn't show which atom is held most loosely.", "At 600 K its phonons are strongly damped. Heat then also shifts their frequencies, which is left out, and can change the value by a third or more. The widths and the four-phonon share may be too high, and the conductivity too low, since the crystal has stiff bonds, with phonons up to 3498 cm⁻¹, and where such bonds swing, as in a molecular ion, this method can overstate four-phonon scattering. Hydrogen's zero-point motion is large, and its effect on the force constants is left out. In our test, r²SCAN gave LiH 1.5 times its measured conductivity, and NaH 3 times a pressed pellet's.", "In its harmonic spectrum, by frozen waves, a mode at Γ or on the zone's boundary is too soft, beside the calculation's noise, to be sure of its frequency or that it's real."]}, "run_times": {"this_property": ["Drawing of randomly displaced supercells: 9 s on 4 vCPUs (AMD EPYC).", "r²SCAN+rVV10 single point, 146 runs: from 5 s (114 atoms, 4 k-points) to 60 s (190 atoms, 4 k-points) on 16 vCPUs, summing to 32 min.", "r²SCAN DFPT permittivity and Born charges with their ground state (38 atoms, 36 k-points, further k-points of its own for the field's response): 15 s on 16 vCPUs (AMD EPYC).", "phono3py and FourPhonon, phonon Boltzmann transport with three-phonon scattering and randomly sampled four-phonon processes, after a fit of force constants to given forces (38 atoms, 125 three-phonon q-points): 39 min on 32 vCPUs (Intel Xeon).", "Together these used 29 vCPU-hours."]}}